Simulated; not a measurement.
{"material": "Ni(001) on BeO(10−10) (wurtzite structure)", "family": "metal films on oxides and halides", "design": {"metal": "Ni(001)", "substrate": "BeO(10-10)"}, "interface": "Ni(001) on BeO(10−10) (wurtzite structure)", "metal_structure": "fcc", "model": "A clean film on a clean face, at 0 K. It is strained to a common cell with at least six of its atoms to a layer, and never to a smaller one or a multiple of that, even where the two lattices match, so it usually meets the face at many different sites. The work of adhesion is the work to part them, or twice the metal's surface energy if that is less. The contact angle follows from it by the Young–Dupré equation.", "method": "r²SCAN+rVV10 with PAW at 450 eV, in the DFT code. The learned potential PET-MAD searched for the face's reconstruction and the film's placing, and DFT relaxed the lowest that it found, with the ceramic's lower half held and the film's outer layers rigid. There is no dipole correction. Each material's crystal and surface energy, and an insulator's band edges, were calculated once beforehand, and aren't among this design's timed runs.", "check_against_measurements": {"summary": "The work of adhesion was compared with published wetting, mostly read at second hand (Harding 1970, Ogino 1973, Li 1992, Gladkikh 2015, and others). Nearly all is of liquid drops, whose works were divided by 0.78, the median ratio of the liquids' measured tensions to the calculated surface energies. On 46 pairs, changes were 0.73 J/m² off, against 0.84 for predicting none, but changes of substrate alone were no better than predicting none, and Fe, Co and Ni on silica came out about 1 J/m² too low. So the least change is supported only for a change of metal. A single contact angle, fitted to all pairs, does better, at 0.60. Pairs that reacted in the laboratory were left out, though some are allowed here, such as Ti on MgO. The angle was not scored, and the height and the barrier are unchecked. Three pairs that were found later, on Y₂O₃ and BaTiO₃, were missed by 0.4 to 0.6 J/m², and leave those figures nearly as they are. Only 16 of the listed crystals were compared, so the rest are unchecked, as are films of Sb, Bi and compounds.", "properties": {"work of adhesion": {"bar": "missed, with an error in a change of 0.73 J/m² where at most 0.45 was allowed, and 73% of signs right where 80% were needed", "least_change_taken_as_resolved": "0.8 J/m²"}}, "failed": {"a work of adhesion's change between two substrates": "an error in a change of 0.68 J/m², against a bar of 0.45 and 0.60 for predicting no change"}}, "known_limit": "The work to part is the strained film's, while the metal's surface energy is the unstrained one. The contact angle, the cap on the work of adhesion and any interface energy therefore mix the two, and may be biased where the strain changes the film's area by over 5%, as it does in this cell. The size of that bias wasn't calculated.", "warnings": ["The pair was screened for reactions by a potential with no spin, which can miss this metal's."], "work_of_adhesion_J_per_m2": 1.11, "work_to_part_J_per_m2": 1.11, "work_to_part_before_sides_relax_J_per_m2": 1.69, "work_to_part_by_PET_MAD_J_per_m2": 0.75, "given_back_as_sides_relax_J_per_m2": {"film": 0.16, "ceramic": 0.42}, "contact_angle_degrees": 128, "metal_surface_energy_J_per_m2": 2.91, "ceramic_surface_energy_mean_of_both_faces_J_per_m2": 1.71, "first_layer_above_highest_ceramic_atom_angstrom": 2.05, "first_layer_to_nearest_ceramic_atom": {"Ni–Be": {"least_angstrom": 2.31, "mean_angstrom": 2.55, "film_atoms": 11, "film_atoms_near_the_least": 8, "near_means_within_angstrom": 0.35}, "Ni–O": {"least_angstrom": 2.03, "mean_angstrom": 2.45, "film_atoms": 11, "film_atoms_near_the_least": 6, "near_means_within_angstrom": 0.35}}, "in_the_top_angstrom_of_a_cell_of_the_bare_face": "2 O and 2 Be", "area_angstrom2": 70.3, "film_principal_strains": [0.0495, 0.0139], "angle_as_laid_between_film_shortest_in_plane_bond_and_face_shortest_repeat_degrees": 18.0, "k_mesh": [3, 3, 1], "electron_barrier_with_HSE06_edges_eV": 5.22, "ceramic_HSE06_gap_on_its_mesh_eV": 9.63, "barrier_range_over_the_middle_atoms_eV": 0.56, "barrier_definition": "The bulk's HSE06 conduction edge, lined up on the electrostatic potential at the slab's middle atoms, less the slab's r²SCAN+rVV10 Fermi level. The range is the span of those atoms' line-ups. That span is between single sites of a thin, relaxed slab, and isn't the mean's error. In 173 test designs the innermost atoms alone moved the mean by at most about 0.25 eV.", "bulk_HSE06_and_r2SCAN_edges_seconds_on_16_CPUs": 11, "structure_relaxed_by_PET_MAD": {"cell_angstrom": [[-8.06, 0.0, 0.0], [-2.687, -8.725, 0.0], [0.0, 0.0, 25.754]], "elements": ["Be", "Be", "Be", "Be", "Be", "Be", "O", "O", "O", "O", "O", "O", "Be", "Be", "Be", "Be", "Be", "Be", "O", "O", "O", "O", "O", "O", "Be", "Be", "Be", "Be", "Be", "Be", "O", "O", "O", "O", "O", "O", "Be", "Be", "Be", "Be", "Be", "Be", "O", "O", "O", "O", "O", "O", "Be", "Be", "Be", "Be", "Be", "Be", "O", "O", "O", "O", "O", "O", "Be", "Be", "Be", "Be", "Be", "Be", "O", "O", "O", "O", "O", "O", "Be", "Be", "Be", "Be", "Be", "Be", "O", "O", "O", "O", "O", "O", "Be", "Be", "Be", "Be", "Be", "Be", "O", "O", "O", "O", "O", "O", "Ni", "Ni", "Ni", "Ni", "Ni", "Ni", "Ni", "Ni", "Ni", "Ni", "Ni", "Ni", "Ni", "Ni", "Ni", "Ni", "Ni", "Ni", "Ni", "Ni", "Ni", "Ni", "Ni", "Ni", "Ni", "Ni", "Ni", "Ni", "Ni", "Ni", "Ni", "Ni", "Ni", "Ni", "Ni", "Ni", "Ni", "Ni", "Ni", "Ni", "Ni", "Ni", "Ni", "Ni"], "positions_angstrom": [[-5.374, -5.204, 5.75], [-2.687, -5.204, 5.75], [-2.687, -0.842, 5.75], [-8.06, -5.204, 5.75], [-8.06, -0.842, 5.75], [-5.374, -0.842, 5.75], [-5.374, -2.309, 5.5], [-2.688, -2.309, 5.5], [-5.374, -6.672, 5.5], [-8.061, -2.309, 5.5], [-2.688, -6.672, 5.5], [-8.061, -6.672, 5.5], [-6.717, -2.868, 6.079], [-4.031, -2.868, 6.079], [-6.717, -7.23, 6.079], [-1.344, -2.868, 6.079], [-4.031, -7.23, 6.079], [-9.404, -7.23, 6.079], [-6.718, -0.152, 6.15], [-4.031, -0.152, 6.15], [-6.718, -4.514, 6.15], [-1.344, -0.152, 6.15], [-4.031, -4.514, 6.15], [-9.404, -4.514, 6.15], [-6.717, -4.317, 7.84], [-4.03, -4.317, 7.84], [-6.717, -8.679, 7.84], [-1.344, -4.317, 7.84], [-4.03, -8.679, 7.84], [-9.404, -8.679, 7.84], [-6.717, -2.709, 7.819], [-4.03, -2.709, 7.819], [-6.717, -7.072, 7.819], [-1.344, -2.709, 7.819], [-4.03, -7.072, 7.819], [-9.404, -7.072, 7.819], [-5.373, -2.176, 8.544], [-2.687, -2.176, 8.544], [-5.373, -6.539, 8.544], [-8.06, -2.176, 8.544], [-2.687, -6.539, 8.544], [-8.06, -6.539, 8.544], [-5.373, -0.528, 8.544], [-2.687, -0.528, 8.544], [-5.373, -4.891, 8.544], [-8.06, -0.528, 8.544], [-2.687, -4.891, 8.544], [-8.06, -4.891, 8.544], [-5.387, -4.346, 10.121], [-2.697, -4.348, 10.118], [-5.361, -8.719, 10.126], [-8.068, -4.348, 10.12], [-2.68, -8.716, 10.126], [-8.052, -8.718, 10.123], [-5.378, -2.713, 10.143], [-2.683, -2.716, 10.138], [-5.373, -7.082, 10.131], [-8.061, -2.714, 10.142], [-2.689, -7.078, 10.132], [-8.055, -7.082, 10.127], [-6.723, -2.155, 10.843], [-4.025, -2.17, 10.834], [-6.716, -6.525, 10.825], [-1.342, -2.167, 10.85], [-4.037, -6.512, 10.818], [-9.397, -6.522, 10.809], [-6.704, -0.525, 10.877], [-4.016, -0.537, 10.867], [-6.731, -4.895, 10.862], [-1.325, -0.537, 10.881], [-4.047, -4.882, 10.86], [-9.418, -4.891, 10.852], [-6.756, -5.061, 12.52], [-4.084, -5.047, 12.524], [-3.983, -0.711, 12.517], [-9.436, -5.073, 12.5], [-1.298, -0.696, 12.552], [-6.689, -0.683, 12.548], [-6.735, -2.318, 12.531], [-4.012, -2.353, 12.516], [-6.718, -6.702, 12.505], [-1.345, -2.34, 12.551], [-4.05, -6.686, 12.486], [-9.383, -6.709, 12.466], [-5.378, -2.919, 13.106], [-2.684, -2.984, 13.168], [-5.373, -7.304, 13.093], [-8.067, -2.947, 13.182], [-2.685, -7.268, 13.019], [-8.052, -7.331, 13.085], [-5.31, -0.171, 13.228], [-2.639, -0.13, 13.192], [-5.442, -4.472, 13.206], [-8.014, -0.077, 13.232], [-2.733, -4.568, 13.224], [-8.111, -4.517, 13.187], [-13.05, -8.811, 15.134], [-10.438, -8.08, 15.15], [-7.967, -7.153, 15.42], [-13.614, -6.43, 15.382], [-14.486, -11.851, 15.358], [-12.129, -11.162, 15.346], [-9.766, -10.481, 15.315], [-15.561, -9.562, 15.13], [-11.03, -5.502, 15.093], [-11.154, -13.477, 15.124], [-16.751, -12.748, 15.153], [-14.448, -8.009, 16.904], [-11.955, -7.188, 16.802], [-9.61, -6.385, 16.826], [-7.106, -5.561, 16.908], [-16.157, -11.146, 16.884], [-13.748, -10.316, 16.886], [-11.325, -9.551, 16.87], [-8.887, -8.78, 16.896], [-15.344, -13.544, 16.88], [-12.916, -12.76, 16.872], [-10.501, -11.978, 16.895], [-12.855, -8.773, 18.521], [-10.412, -7.98, 18.521], [-7.97, -7.186, 18.521], [-13.588, -6.393, 18.521], [-14.564, -11.946, 18.521], [-12.122, -11.152, 18.521], [-9.68, -10.359, 18.521], [-15.297, -9.566, 18.521], [-11.145, -5.6, 18.521], [-11.389, -13.532, 18.521], [-17.007, -12.739, 18.521], [-14.442, -7.98, 20.254], [-12.0, -7.186, 20.254], [-9.558, -6.393, 20.254], [-7.115, -5.6, 20.254], [-16.152, -11.152, 20.254], [-13.71, -10.359, 20.254], [-11.267, -9.566, 20.254], [-8.825, -8.773, 20.254], [-15.419, -13.532, 20.254], [-12.977, -12.739, 20.254], [-10.534, -11.946, 20.254]]}, "structure_relaxed_by_DFT": {"cell_angstrom": [[-8.06, 0.0, 0.0], [-2.687, -8.725, 0.0], [0.0, 0.0, 25.754]], "elements": ["Be", "Be", "Be", "Be", "Be", "Be", "O", "O", "O", "O", "O", "O", "Be", "Be", "Be", "Be", "Be", "Be", "O", "O", "O", "O", "O", "O", "Be", "Be", "Be", "Be", "Be", "Be", "O", "O", "O", "O", "O", "O", "Be", "Be", "Be", "Be", "Be", "Be", "O", "O", "O", "O", "O", "O", "Be", "Be", "Be", "Be", "Be", "Be", "O", "O", "O", "O", "O", "O", "Be", "Be", "Be", "Be", "Be", "Be", "O", "O", "O", "O", "O", "O", "Be", "Be", "Be", "Be", "Be", "Be", "O", "O", "O", "O", "O", "O", "Be", "Be", "Be", "Be", "Be", "Be", "O", "O", "O", "O", "O", "O", "Ni", "Ni", "Ni", "Ni", "Ni", "Ni", "Ni", "Ni", "Ni", "Ni", "Ni", "Ni", "Ni", "Ni", "Ni", "Ni", "Ni", "Ni", "Ni", "Ni", "Ni", "Ni", "Ni", "Ni", "Ni", "Ni", "Ni", "Ni", "Ni", "Ni", "Ni", "Ni", "Ni", "Ni", "Ni", "Ni", "Ni", "Ni", "Ni", "Ni", "Ni", "Ni", "Ni", "Ni"], "positions_angstrom": [[-5.374, -5.204, 5.75], [-2.687, -5.204, 5.75], [-2.687, -0.842, 5.75], [-8.06, -5.204, 5.75], [-8.06, -0.842, 5.75], [-5.374, -0.842, 5.75], [-5.374, -2.309, 5.5], [-2.688, -2.309, 5.5], [-5.374, -6.672, 5.5], [-8.061, -2.309, 5.5], [-2.688, -6.672, 5.5], [-8.061, -6.672, 5.5], [-6.717, -2.868, 6.079], [-4.031, -2.868, 6.079], [-6.717, -7.23, 6.079], [-1.344, -2.868, 6.079], [-4.031, -7.23, 6.079], [-9.404, -7.23, 6.079], [-6.718, -0.152, 6.15], [-4.031, -0.152, 6.15], [-6.718, -4.514, 6.15], [-1.344, -0.152, 6.15], [-4.031, -4.514, 6.15], [-9.404, -4.514, 6.15], [-6.717, -4.317, 7.84], [-4.03, -4.317, 7.84], [-6.717, -8.679, 7.84], [-1.344, -4.317, 7.84], [-4.03, -8.679, 7.84], [-9.404, -8.679, 7.84], [-6.717, -2.709, 7.819], [-4.03, -2.709, 7.819], [-6.717, -7.072, 7.819], [-1.344, -2.709, 7.819], [-4.03, -7.072, 7.819], [-9.404, -7.072, 7.819], [-5.373, -2.176, 8.544], [-2.687, -2.176, 8.544], [-5.373, -6.539, 8.544], [-8.06, -2.176, 8.544], [-2.687, -6.539, 8.544], [-8.06, -6.539, 8.544], [-5.373, -0.528, 8.544], [-2.687, -0.528, 8.544], [-5.373, -4.891, 8.544], [-8.06, -0.528, 8.544], [-2.687, -4.891, 8.544], [-8.06, -4.891, 8.544], [-5.387, -4.349, 10.134], [-2.697, -4.35, 10.13], [-5.36, -8.72, 10.137], [-8.068, -4.35, 10.133], [-2.68, -8.717, 10.137], [-8.05, -8.719, 10.134], [-5.38, -2.712, 10.136], [-2.684, -2.714, 10.13], [-5.374, -7.08, 10.126], [-8.062, -2.713, 10.136], [-2.69, -7.076, 10.126], [-8.055, -7.08, 10.121], [-6.724, -2.161, 10.853], [-4.026, -2.178, 10.843], [-6.717, -6.532, 10.84], [-1.343, -2.174, 10.858], [-4.038, -6.519, 10.83], [-9.397, -6.531, 10.822], [-6.705, -0.524, 10.866], [-4.015, -0.537, 10.857], [-6.731, -4.895, 10.856], [-1.326, -0.536, 10.871], [-4.046, -4.881, 10.856], [-9.418, -4.89, 10.848], [-6.756, -5.058, 12.534], [-4.084, -5.042, 12.538], [-3.982, -0.702, 12.52], [-9.437, -5.066, 12.512], [-1.298, -0.692, 12.556], [-6.686, -0.673, 12.551], [-6.734, -2.317, 12.521], [-4.012, -2.354, 12.503], [-6.718, -6.703, 12.499], [-1.345, -2.343, 12.534], [-4.051, -6.687, 12.476], [-9.383, -6.709, 12.461], [-5.378, -2.914, 13.112], [-2.683, -2.973, 13.182], [-5.374, -7.301, 13.116], [-8.069, -2.942, 13.185], [-2.686, -7.265, 13.03], [-8.051, -7.322, 13.115], [-5.31, -0.163, 13.194], [-2.638, -0.128, 13.172], [-5.44, -4.465, 13.19], [-8.014, -0.077, 13.204], [-2.731, -4.56, 13.213], [-8.11, -4.507, 13.172], [-13.008, -8.767, 15.16], [-10.417, -8.004, 15.197], [-7.97, -7.145, 15.455], [-13.601, -6.409, 15.396], [-14.499, -11.842, 15.385], [-12.133, -11.152, 15.383], [-9.754, -10.465, 15.326], [-15.506, -9.555, 15.161], [-11.042, -5.547, 15.128], [-11.202, -13.482, 15.148], [-16.805, -12.718, 15.195], [-14.443, -7.987, 16.935], [-11.973, -7.172, 16.866], [-9.599, -6.369, 16.874], [-7.092, -5.546, 16.938], [-16.156, -11.131, 16.933], [-13.745, -10.302, 16.918], [-11.312, -9.536, 16.903], [-8.882, -8.783, 16.928], [-15.343, -13.521, 16.914], [-12.92, -12.747, 16.909], [-10.494, -11.956, 16.923], [-12.851, -8.759, 18.61], [-10.409, -7.966, 18.61], [-7.966, -7.172, 18.61], [-13.584, -6.379, 18.61], [-14.561, -11.932, 18.61], [-12.118, -11.138, 18.61], [-9.676, -10.345, 18.61], [-15.294, -9.552, 18.61], [-11.142, -5.586, 18.61], [-11.386, -13.518, 18.61], [-17.003, -12.725, 18.61], [-14.439, -7.966, 20.343], [-11.996, -7.172, 20.343], [-9.554, -6.379, 20.343], [-7.112, -5.586, 20.343], [-16.149, -11.138, 20.343], [-13.706, -10.345, 20.343], [-11.264, -9.552, 20.343], [-8.821, -8.759, 20.343], [-15.416, -13.518, 20.343], [-12.974, -12.725, 20.343], [-10.531, -11.932, 20.343]]}, "run_times": ["search of a film's placings with PET-MAD (140 atoms): 100 s on 16 vCPUs (AMD EPYC).", "r²SCAN+rVV10 relaxation of a slab (140 atoms): 364 s on 60 vCPUs (AMD EPYC).", "r²SCAN+rVV10 relaxation of a slab, 4 runs (44 to 96 atoms): 48 to 1,089 s each on 16 vCPUs (AMD EPYC).", "r²SCAN+rVV10 levels of a slab (140 atoms): 169 s on 60 vCPUs (AMD EPYC)."]}